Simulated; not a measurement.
{"formula": "C12H12Cl6Cu2Zr", "space_group": "P2_1/m", "property": "refractive index and optical absorption", "method": {"name": "r²SCAN+rVV10 by independent particles, moved to HSE06's gap, without excitons, local fields, phonons or spin–orbit coupling", "program": "dft", "known_error": "In our tests on 54 crystals with direct gaps over 1.2 eV, it missed the refractive index measured below the gap by 3% on average, while Abbe numbers were about a quarter too high, and absorption near the edge was often only half the measured."}, "notes": ["Local fields would lower the index and the absorption most for light polarised perpendicular to its chains.", "The onsets share the error of HSE06's gap. In our tests on nine compounds of Cu with an early transition metal, HSE06 was usually too wide, by 0.3 eV on average, and in two such oxides of Ag it was within 0.25.", "Coordinates of k are in the reciprocal axes of the conventional cell.", "The remaining notes are on the crystal's structure and ground state.", "r²SCAN binds monovalent Cu in halides too weakly against divalent Cu and the metal, by 0.3 to 0.5 eV for each Cu atom in our tests against measurement. So it makes the real CuCl, CuBr and CuI unstable, and halides with less Cu too stable.", "r²SCAN+rVV10 puts Cu's and Ag's filled d levels too high, so such a compound's gap is typically 0.6 to 1.1 eV too narrow, and can close."], "structure": {"cell": {"a": 5.901, "b": 10.97, "c": 13.296, "beta": 93.12}, "sites": [["Zr", "2e", 0.0812, 0.25, 0.2518], ["Cu", "2e", 0.398, 0.25, 0.0713], ["Cu", "2e", 0.7384, 0.25, 0.4235], ["C", "4f", 0.0362, 0.1861, 0.8521], ["C", "4f", 0.1425, 0.6856, 0.4283], ["C", "4f", 0.2255, 0.1222, 0.8879], ["C", "4f", 0.3228, 0.6223, 0.3871], ["C", "4f", 0.4229, 0.1854, 0.9221], ["C", "4f", 0.4969, 0.6862, 0.3455], ["H", "4f", -0.0061, 0.6364, 0.4507], ["H", "4f", 0.1124, 0.6373, 0.1774], ["H", "4f", 0.226, 0.0234, 0.8869], ["H", "4f", 0.3228, 0.5235, 0.3869], ["H", "4f", 0.366, 0.1374, 0.6876], ["H", "4f", 0.4196, 0.6355, 0.0642], ["Cl", "2e", 0.3392, 0.25, 0.4059], ["Cl", "2e", 0.8299, 0.25, 0.0994], ["Cl", "4f", 0.1475, 0.5869, 0.6728], ["Cl", "4f", 0.3165, 0.0895, 0.1739]], "relaxed_in": "r²SCAN+rVV10", "starting_structure": "a measured one from the Crystallography Open Database"}, "values": {"refractive_index_at_long_wavelengths": 1.9, "electronic_permittivity": 3.6, "refractive_index_at_589_nm": 1.98, "refractive_index_at_589_nm_by_polarisation": {"along b": 1.93, "nearly perpendicular to the ab plane": 1.96, "at 4° from a": 2.03}, "birefringence_at_long_wavelengths": 0.061, "birefringence_at_589_nm": 0.103, "abbe_number": 13, "onset_of_direct_absorption_at_1_per_μm_eV": 3.19, "onset_above_band_gap_eV": 0.09, "onset_of_direct_absorption_at_10_per_μm_eV": 3.25, "direct_absorption_at_589_nm_per_μm": 0, "efficiency_of_an_ideal_solar_cell_0.5_μm_thick_by_direct_absorption_percent": 2.9}, "ground_state": {"method": "r²SCAN+rVV10", "program": "dft", "energy_above_hull_meV_per_atom": 93, "magnetic_order": "none"}, "notes_on_the_results": {"notes": ["Every transition is moved up by 0.99 eV, which makes the least direct gap 3.14 eV, as in HSE06. The band gap in HSE06 is 3.11 eV, and without phonons nothing is absorbed between the two.", "The transition across r²SCAN+rVV10's least direct gap, at the zone-boundary point k = (0.5, 0, 0), is weak: its Kane energy 2|p|²/m is 0.05 eV, as a mean over polarisations. That is summed over the 2 transitions within about 0.03 eV of the lowest. The first transition at that point whose mean Kane energy is 1 eV or more lies 1.82 eV higher.", "Some polarisation reaches 1 per μm at 3.16 eV, and at 3.38 eV all of them do, a spread of 0.22 eV. The first polarisation lies along b and the last at 17° from c, 90° apart.", "Up to 10 eV, the mean ε₂, smoothed by 0.1 eV, has 6 peaks, of which the lowest in energy and the most prominent are 1.7 at 3.5 eV, 4.7 at 5.1 eV, 4.7 at 6.7 eV and 3.2 at 9.2 eV.", "Sunlight (AM1.5G) offers 1.3 mA/cm² above the band gap of 3.11 eV, of which a film 500 nm thick on a mirror, with no reflection at its front, absorbs 1.1. With only the radiative loss of a perfect absorber with that gap, a film's efficiency would be 2.9%.", "The remaining notes are on the crystal's structure and ground state.", "Its volume ends 7% smaller than in the measured structure from which it began. The calculation leaves out thermal and zero-point expansion."]}, "run_times": {"this_property": ["HSE06 single point with band energies (66 atoms, 8 k-points, bands at 5 k-points): 35 s on 32 vCPUs (AMD EPYC).", "r²SCAN+rVV10 single point with independent-particle optics (66 atoms, 24 k-points, 12-point k-mesh for the optics, 350 bands, k·p interpolation between the k-points): 97 s on 16 vCPUs (AMD EPYC).", "r²SCAN+rVV10 single point with independent-particle optics (66 atoms, 24 k-points, 1 k-point for the optics, 101 empty bands): 60 s on 16 vCPUs (AMD EPYC).", "Together these used 61 vCPU-minutes."]}}